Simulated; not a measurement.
{"formula": "La2PtCu3Ge4", "space_group": "P-4m2", "property": "relaxed structure and formation energy", "method": {"name": "r²SCAN", "program": "dft", "known_error": "On alloys and other crystals with few anions or none in our tests, it missed measured formation enthalpies by 0.05 eV per atom and volumes by 1.5% on average. Its competing phases and elements may have used any of our builds. Put on one zero, their energies agreed within 0.13 meV per atom in nine of ten, but about one magnetic run in fifty ended in another state."}, "notes": ["A learned potential took the relaxation's first steps, and DFT finished it. No distortion of lower symmetry was looked for, except any that an order of spins or orbitals brings, so the crystal may be unstable against one.", "The values with spin–orbit coupling rest on a further run, with no atom moved. All the others leave it out.", "The hull is built from a list of measured and predicted phases of these elements, in the same method. Most of those were relaxed by a learned potential and then loosely by DFT, which in a few left the potential's cell as it was.", "In our tests the cohesive energies of 22 transition metals missed by 0.4 eV per atom on average, and a compound carries its elements' errors in proportion.", "The states at the Fermi level are averaged over about 0.1 eV.", "A label such as Cu1 counts that element's sites, in the structure's order.", "The formation energy is relative to double hcp La, fcc Pt, fcc Cu and diamond Ge.", "Our list of phases has no other structure of this formula, so none was compared."], "values": {"formation_energy_eV_per_atom": -0.667, "energy_above_hull_meV_per_atom": 45, "cohesive_energy_eV_per_atom": 4.74, "band_gap_eV": 0.0, "states_at_fermi_level_per_eV_per_atom": 0.33, "unenhanced_sommerfeld_coefficient_mJ_per_K2_per_mol_of_atoms": 0.79, "density_g_per_cm3": 8.58, "volume_Å3_per_atom": 18.47, "magnetic_order": "none", "formation_energy_with_spin_orbit_eV_per_atom": -0.663, "band_gap_with_spin_orbit_eV": 0.0, "states_at_fermi_level_with_spin_orbit_per_eV_per_atom": 0.33, "dimensions_of_bonding": 3, "is_polar": false, "nearest_neighbours_Å": {"Cu–Ge": 2.44, "Pt–Ge": 2.52, "La–Ge": 3.26}, "neighbours": {"La": "8 Ge (4 at 3.26 and 4 at 3.28 Å), 6 Cu (4 at 3.28 and 2 at 3.31 Å) and 2 Pt at 3.31 Å [1 more Ge at 3.85 Å]", "Pt": "4 Ge at 2.52 Å, 4 Cu at 3.04 Å and 4 La at 3.31 Å", "Cu1": "4 Ge at 2.52 Å, 4 Pt at 3.04 Å and 4 La at 3.31 Å", "Cu2": "5 Ge (1 at 2.44 and 4 at 2.48 Å) and 4 La at 3.28 Å", "Ge1 and Ge2": "4 Cu at 2.48 Å, 4 Ge at 3.04 Å and 4 La at 3.28 Å", "Ge3": "3 Cu (1 at 2.44 and 2 at 2.52 Å), 2 Pt at 2.52 Å and 4 La at 3.26 Å [1 more La at 3.85 Å]"}, "shortest_distances_of_other_pairs_Å": {"Cu–Cu": 3.93}, "lowest_mixture_of_other_formulas": [{"formula": "LaCu2Ge2", "space_group": "I4/mmm", "share_of_atoms": 0.75, "formation_energy_eV_per_atom": -0.601, "structure_is_from": "the Materials Project"}, {"formula": "LaPt2Ge2", "space_group": "P2_1/c", "share_of_atoms": 0.25, "formation_energy_eV_per_atom": -1.045, "structure_is_from": "the Materials Project"}], "energy_above_that_mixture_meV_per_atom": 45}, "structure": {"cell": {"a": 4.292, "c": 10.023}, "sites": [["La", "2g", 0, 0.5, 0.2519], ["Pt", "1a", 0, 0, 0], ["Cu", "1b", 0.5, 0.5, 0], ["Cu", "2g", 0, 0.5, 0.6242], ["Ge", "1c", 0.5, 0.5, 0.5], ["Ge", "1d", 0, 0, 0.5], ["Ge", "2g", 0, 0.5, 0.8681]], "relaxed_in": "r²SCAN", "before_relaxation": {"source": "a calculated one from the Alexandria database", "space_group": "P-4m2", "cell": {"a": 4.302, "c": 10.168}, "sites": [["La", "2g", 0, 0.5, 0.2511], ["Pt", "1a", 0, 0, 0], ["Cu", "1b", 0.5, 0.5, 0], ["Cu", "2g", 0, 0.5, 0.626], ["Ge", "1c", 0.5, 0.5, 0.5], ["Ge", "1d", 0, 0, 0.5], ["Ge", "2g", 0, 0.5, 0.8666]]}}, "notes_on_the_results": {"notes": ["No lower state came from starting with parallel spins."]}, "run_times": {"relaxation_and_ground_state": ["The learned potential PET-MAD, first guess at the structure, which DFT may not use (10 atoms): 12 s on 4 vCPUs (AMD EPYC).", "r²SCAN single point, 5 runs (10 atoms): from 14 s (192 k-points, light settings) to 38 s (486 k-points) on 4 vCPUs (AMD EPYC), summing to 2.1 min.", "r²SCAN relaxation, 2 runs (10 atoms, 5 steps): 11 s (216 k-points) and 20 s (486 k-points) on 16 vCPUs (AMD EPYC).", "r²SCAN single point with band energies (10 atoms, 256 k-points, bands at 126 k-points): 13 s on 16 vCPUs (AMD EPYC).", "r²SCAN single point with density of states (10 atoms, 147 k-points, 1,176-point k-mesh for the density of states): 34 s on 4 vCPUs (AMD EPYC).", "r²SCAN+SOC single point with density of states (10 atoms, 147 k-points, 1,176-point k-mesh for the density of states): 40 s on 16 vCPUs (AMD EPYC).", "Together these used 34 vCPU-minutes."]}}